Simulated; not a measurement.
{"formula": "Zr6RuGe2", "space_group": "P-62m", "property": "plasma frequency and Fermi velocity", "method": {"name": "r²SCAN", "program": "The DFT code and BoltzTraP2 26.3.1", "known_error": "In our tests on 28 metals, its plasma frequencies missed the measured ones by 13% in the median and were mostly too high, most of all in the magnets Fe and FeSn, at 1.7 and 2.6 times the measured."}, "notes": ["BoltzTraP2 interpolated the bands from 266 irreducible k-points. The sums over the Fermi surface are at 300 K, without spin–orbit coupling. The plasma frequency is Drude's, unscreened. All electrons are taken to have one mean free path λ, which isn't calculated. Correlations that make electrons heavier are left out."], "values": {"plasma_frequency_eV": 3.1, "rms_fermi_velocity_1e5_m_per_s": 2.51, "resistivity_times_mean_free_path_1e-16_ohm_m2": 14.0, "lowest_plasma_frequency_eV": 2.62, "highest_plasma_frequency_eV": 3.89, "resistivity_times_mean_free_path_along_best_axis_1e-16_ohm_m2": 9.42, "resistivity_times_mean_free_path_along_worst_axis_1e-16_ohm_m2": 18.5}, "structure": {"cell": {"a": 7.614, "c": 3.599}, "sites": [["Zr", "3f", 0.4123, 0, 0], ["Zr", "3g", 0.7446, 0, 0.5], ["Ru", "1a", 0, 0, 0], ["Ge", "2d", "1/3", "2/3", 0.5]], "relaxed_in": "r²SCAN", "starting_structure": "a calculated one from the Alexandria database"}, "ground_state": {"method": "r²SCAN", "program": "dft", "energy_above_hull_meV_per_atom": 84, "magnetic_order": "none"}, "notes_on_the_results": {"notes": ["The plasma frequency is 2.62 eV in the ab plane and 3.89 along c, with a root mean square of 3.10. On their own k-mesh, these sums have 1.17 states per eV and atom at the Fermi level.", "The resistivity times λ is 18.5 × 10⁻¹⁶ Ω m² in the ab plane and 9.42 along c, with a harmonic mean of 14.0."]}, "run_times": {"this_property": ["r²SCAN single point with band energies, 2 runs (9 atoms, 275 k-points): 18 s (bands at 49 k-points) and 35 s (bands at 120 k-points) on 4 vCPUs (AMD EPYC).", "r²SCAN single point with band energies, 3 runs (9 atoms, 275 k-points): from 17 s (bands at 266 k-points) to 19 s (bands at 320 k-points) on 16 vCPUs (AMD EPYC), summing to 55 s.", "BoltzTraP2, band interpolation and Boltzmann transport, 3 runs (9 atoms, 9 bands): from 5 s (49 irreducible k-points) to 6 s (266 irreducible k-points) on 4 vCPUs (AMD EPYC), summing to 16 s.", "Together these used 19 vCPU-minutes."]}}